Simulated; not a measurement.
{"formula": "Ti4RhGa3", "space_group": "P4/mmm", "property": "magnetic ground state among collinear orders", "method": {"name": "r²SCAN", "program": "dft", "known_error": "On metals with no moment on V to Ni or in an f shell in our tests, it told rightly whether a magnet has a net moment or is an antiferromagnet in 4 of 7, gave moments to 7 of 18 that have no magnetic order, and made weak magnets' moments several times too large. Its competing phases and elements may have used any of our builds. Put on one zero, their energies agreed within 0.13 meV per atom in nine of ten, but about one magnetic run in fifty ended in another state."}, "notes": ["The moments are spins alone, and a site's is that within a sphere whose radius is about 0.4 of its atom's shortest bond.", "A label such as Ti1 counts that element's sites, in the structure's order.", "The polarisation is averaged over about 0.1 eV."], "caution": "Some of these results are doubtful; see the notes after them.", "values": {"magnetic_order": "ferrimagnetic", "kind_of_order_is_decided_in_this_method": false, "net_moment_μB_per_formula_unit": 0.5, "magnetisation_T": 0.047, "site_moments_μB": {"Ti1": [0.29, 0.13], "Ti2": [0.52, -0.52]}, "spin_polarisation_at_fermi_level_percent": 9, "list_of_orders": [{"order": "the ground state's order (spins opposed in all of the Ti2–Ti2 pairs at 2.73 Å and none of the Ti1–Ti1 pairs at 3.33 Å)", "energy_meV_per_magnetic_atom": -2.3}, {"order": "no moments", "energy_meV_per_magnetic_atom": 0}]}, "structure": {"cell": {"a": 3.318, "c": 11.224}, "sites": [["Ti", "2g", 0, 0, 0.1229], ["Ti", "2g", 0, 0, 0.3756], ["Rh", "1c", 0.5, 0.5, 0], ["Ga", "1d", 0.5, 0.5, 0.5], ["Ga", "2h", 0.5, 0.5, 0.2462]], "relaxed_in": "r²SCAN", "starting_structure": "a calculated one from the Alexandria database"}, "ground_state": {"method": "r²SCAN", "program": "dft", "energy_above_hull_meV_per_atom": 122}, "notes_on_the_results": {"notes": ["By their coarse meshes of k-points, the list's energies can be several meV off.", "The magnetic order is undecided, since the lowest states are too close to rank with confidence. One of them has opposed spins and no net moment, and the values are for another. Spins are opposed in all of the Ti2–Ti2 pairs at 2.79 Å and in all of the Ti1–Ti2 pairs at 2.84 Å. DFT often gives a metal weak moments that the real one lacks, so this one's may not be real.", "This is the lowest state found from 11 collinear starts. The list's distances and energies, per magnetic atom, are from rougher runs with fewer k-points, on the structure relaxed from parallel spins. With the two compared states relaxed and with the full k-points, this state lies 3.6 meV per magnetic atom below the state without moments. The atoms that count as magnetic here are 3/4 of the Ti."]}}